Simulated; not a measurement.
{"formula": "LiAt", "space_group": "P6_3mc", "property": "spin–orbit splittings at the band edges", "method": {"name": "r²SCAN with spin–orbit coupling", "program": "dft", "known_error": "In our tests on 11 semiconductors with no atom heavier than tellurium, r²SCAN's split-off energies were typically 5% under the measured ones (in Carrier and Wei, arXiv:cond-mat/0403409), while its gaps are usually too narrow, and its spin splittings have had only one test against measurement (Sakano et al., arXiv:1205.3005)."}, "notes": ["The bands, and so the gap, were made self-consistent with spin–orbit coupling, with no atom moved.", "The remaining notes are on the crystal's structure and ground state.", "Nearly all the compounds of At from which the hull is built are copies of like elements' compounds, so a missing competing phase is likelier than usual.", "Spin–orbit coupling, left out unless a result names it, is strong in At. In our r²SCAN tests it raised four astatides' formation energies by 0.2 eV per At atom, lowered KAtF₄'s by as much, and narrowed the astatides' gaps by up to 0.9 eV.", "The gap in r²SCAN+rVV10 is typically 20 to 30% too narrow, by our tests.", "With spin–orbit coupling a gap in r²SCAN+rVV10 is usually too narrow, so it needn't be nearer the real one than the gap without."], "caution": "The crystal's structure or ground state is in some doubt; see the notes after the results.", "values": {"r²SCAN_gap_without_the_coupling_eV": 3.85, "r²SCAN_gap_with_the_coupling_eV": 2.95, "valence_top_at": "Γ", "conduction_bottom_at": "Γ", "valence_spin_splitting_meV": 0, "valence_spin_splitting_coefficient_α_eV_Å": "under 0.05", "conduction_spin_splitting_meV": 0, "conduction_spin_splitting_coefficient_α_eV_Å": "under 0.05"}, "structure": {"cell": {"a": 4.65, "c": 7.561}, "sites": [["Li", "2b", "1/3", "2/3", 0], ["At", "2b", "1/3", "2/3", 0.3765]], "relaxed_in": "r²SCAN+rVV10", "starting_structure": "a guess, made by putting other elements into another crystal's structure, with its cell estimated from like compounds, by learned potentials and a fit to DFT's volumes"}, "ground_state": {"method": "r²SCAN+rVV10", "program": "dft", "energy_above_hull_meV_per_atom": 10, "magnetic_order": "none"}, "notes_on_the_results": {"notes": ["Without the coupling, the valence edge at Γ has three levels within 12 meV. With it, the second pair of levels there lies 7.4 meV lower than the first, and the third 473 meV lower. The closest fit to one threefold level has a split-off energy of 469 meV. That doesn't count as a value, since without the coupling another level lies 392 meV lower, and the coupling here may be strong enough to mingle the two.", "Without the coupling, the conduction edge isn't a threefold level that lies clear of the other bands, so it gets no split-off energy.", "Spins at the valence edge: the band's two branches lie within 1 meV of each other. Near Γ they have no splitting that is linear in k, or one with a coefficient under 0.05 eV Å. The fit gives about 0.044, which is too small to be resolved here.", "Spins at the conduction edge: the band's two branches lie within 1 meV of each other. Near Γ they have no splitting that is linear in k, or one with a coefficient under 0.05 eV Å. The fit gives about 0.018, which is too small to be resolved here.", "The remaining notes are on the crystal's structure and ground state.", "The crystal lies 10 meV per atom above another structure of this formula, one built by analogy with a form of LiI, in space group P6_3/mmc."]}, "run_times": {"this_property": ["r²SCAN single point, 2 runs (4 atoms): 4 s (75 k-points) and 6 s (320 k-points) on 4 vCPUs (Intel Xeon).", "r²SCAN single point with band energies, 2 runs (4 atoms, 75 k-points): 3 s (bands at 3 k-points) and 8 s (bands at 60 k-points) on 4 vCPUs (Intel Xeon).", "r²SCAN+SOC single point with band energies (4 atoms, 75 k-points, with a search for the band edges over many further k-points): 21 s on 16 vCPUs (Intel Xeon).", "Together these used 7.0 vCPU-minutes."]}}